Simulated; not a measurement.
{"formula": "Cs3Al2P3", "space_group": "P2_1/m", "property": "electric field gradients and quadrupole couplings", "method": {"name": "r²SCAN+rVV10", "program": "dft", "known_error": "In our tests on 74 crystals, 83 quadrupole couplings of various elements lay typically 10% from the measured ones, and within 25% four times in five, though small ones can be far off."}, "notes": ["The gradients are for atoms at rest. Vzz is the tensor's principal value of largest size. A coupling is the size of eQVzz/h, for the isotope's tabulated quadrupole moment Q (Stone, IAEA, INDC(NDS)-0833, 2021). A site's number counts its element's sites in the structure's order.", "The remaining notes are on the crystal's structure and ground state.", "The gap in r²SCAN+rVV10 is typically 20 to 30% too narrow, by our tests."], "caution": "Some of these results are doubtful; see the notes after them.", "structure": {"cell": {"a": 7.932, "b": 5.881, "c": 10.639, "beta": 109.47}, "sites": [["Cs", "2e", 0.0264, 0.25, 0.1463], ["Cs", "2e", 0.3486, 0.25, 0.9395], ["Cs", "2e", 0.9629, 0.25, 0.5954], ["Al", "4f", 0.4903, 0.5, 0.3512], ["P", "2e", 0.3338, 0.25, 0.4652], ["P", "2e", 0.6645, 0.25, 0.2726], ["P", "2e", 0.7025, 0.25, 0.8072]], "relaxed_in": "r²SCAN+rVV10", "starting_structure": "a guess, made by putting other elements into another crystal's structure, and relaxing or resizing it with learned potentials"}, "values": {"sites": {"Cs1": {"Vzz_1e21_V_per_m2": -9.79, "asymmetry": 0.27, "isotope": "133Cs", "quadrupole_coupling_size_MHz": 0.812, "highest_NQR_line_MHz": 0.173}, "Cs2": {"Vzz_1e21_V_per_m2": -8.25, "asymmetry": 0.82, "isotope": "133Cs", "quadrupole_coupling_size_MHz": 0.684, "highest_NQR_line_MHz": 0.136}, "Cs3": {"Vzz_1e21_V_per_m2": -9.72, "asymmetry": 0.42, "isotope": "133Cs", "quadrupole_coupling_size_MHz": 0.806, "highest_NQR_line_MHz": 0.17}, "Al": {"Vzz_1e21_V_per_m2": -2.09, "asymmetry": 0.75, "Vzz_axis": "at 29° to its shortest bond (to P)", "isotope": "27Al", "quadrupole_coupling_size_MHz": 7.42, "highest_NQR_line_MHz": 2.05}, "P1": {"Vzz_1e21_V_per_m2": -2.72, "asymmetry": 0.19}, "P2": {"Vzz_1e21_V_per_m2": -3.05, "asymmetry": 0.37}, "P3": {"Vzz_1e21_V_per_m2": -3.27, "asymmetry": 0.11}}}, "ground_state": {"method": "r²SCAN+rVV10", "program": "dft", "energy_above_hull_meV_per_atom": 0, "magnetic_order": "none"}, "notes_on_the_results": {"notes": ["By Löwdin's projections, Al's p orbital along the axis of Vzz holds 0.62 electrons, and the two across it 0.57 each on average. These counts move charge from anions to cations, so they compare only between sites with like neighbours, and to about 0.03 electron. In our tests an imbalance of under 0.2 electron followed the gradient poorly.", "Where the asymmetry is near 1, Vzz's sign and axis say little."]}, "run_times": {"this_property": ["r²SCAN+rVV10 single point with electric field gradients (16 atoms, 96 k-points): 7 s on 16 vCPUs (AMD EPYC).", "r²SCAN+rVV10 single point (16 atoms, 96 k-points): 15 s on 16 vCPUs (Intel Xeon).", "Together these used 5.9 vCPU-minutes."]}}